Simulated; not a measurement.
{"formula": "LaCuAl2", "space_group": "Cmcm", "property": "Bader charges", "method": {"name": "r²SCAN, with Bader's analysis of the density", "program": "our DFT code", "known_error": "In our tests on over 100 crystals, our DFT code's and VASP's mean charges of an element differed by 0.01 e in the median, and by about 0.3 e at most, in perchlorates, where our DFT code's match a calculation with all the electrons."}, "notes": ["Sites are numbered by element in the order of the structure's list, and are given only where an element's atoms differ by 0.05 e or more.", "A Bader charge is not an oxidation state: in a salt it's usually smaller, and in an alloy it also counts how the atoms share the space.", "Our own script averages the atoms' charges, and gives any maximum of the density on a bond between two like atoms of a non-metal or metalloid to those atoms.", "Electrons between the atoms, as in an electride, count as an atom's unless the density has a maximum there."], "structure": {"cell": {"a": 4.311, "b": 17.874, "c": 4.365}, "sites": [["La", "4c", 0, 0.1103, 0.25], ["Cu", "4c", 0, 0.3227, 0.25], ["Al", "4c", 0, 0.46, 0.25], ["Al", "4c", 0, 0.7503, 0.25]], "relaxed_in": "r²SCAN", "starting_structure": "a calculated one from the Alexandria database"}, "values": {"mean_charges_e": {"La": 1.4, "Cu": -2.01, "Al": 0.3}, "charges_of_unlike_sites_e": {"Al1": -0.27, "Al2": 0.88}, "mean_basin_volumes_Å3": {"La": 23.4, "Cu": 24.8, "Al": 18.0}}, "ground_state": {"method": "r²SCAN", "program": "our DFT code", "energy_above_hull_meV_per_atom": 18, "magnetic_order": "none"}, "run_times": {"this_property": ["Our DFT code, r²SCAN single point with Bader charges (8 atoms, 540 k-points): 24 s on 4 vCPUs (AMD EPYC)."]}}